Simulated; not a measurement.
{"formula": "Ba2CaP2", "space_group": "P2_1/c", "property": "Seebeck coefficient against doping and temperature", "of": {"carriers": "holes"}, "method": {"name": "Boltzmann equation at a constant relaxation time, on r²SCAN's bands with spin–orbit coupling and without rVV10", "program": "The DFT code and BoltzTraP2 26.3.1", "known_error": "In our only tests with gaps over 1 eV in r²SCAN, on three oxides and TiCoSb, whose gaps reach 2.2 eV, it fell short of all 14 measured coefficients, typically by a third. Our checks add no k-points between the lines that a note describes, so a value can occasionally be off by several times what they show, above all where many bands cross near an edge, as in a supercell."}, "notes": ["Each mass is that of one parabolic band with as many holes and the same conductivity or Seebeck coefficient.", "The values without an axis are for grains of all orientations side by side. In so low a symmetry the axes are the conductivity's principal ones, which are found anew at each doping and temperature.", "While one sign of carrier conducts, the coefficient depends on how the relaxation time changes with energy, and not on its length. The second set of values has scattering in proportion to the density of states, which in doped crystals missed measurements by more, nearly always falling short, and sometimes had the wrong sign.", "The highest power factor is sought among the dopings of 10¹⁷ to 10²¹ per cm³ that give the coefficient the carriers' own sign, and leave the Fermi level within 0.5 eV of the gap.", "Doping only moves the Fermi level in the static crystal's bands, which is crude at 10²¹ per cm³. Phonon drag and polarons are left out, and whether the crystal can be so doped or so heated isn't calculated.", "The remaining notes are on the crystal's structure and ground state.", "The gap in r²SCAN+rVV10 is typically 20 to 30% too narrow, by our tests."], "structure": {"cell": {"a": 9.844, "b": 8.286, "c": 8.182, "beta": 97.67}, "sites": [["Ba", "4e", 0.0726, 0.2264, 0.0342], ["Ba", "4e", 0.3221, 0.6577, 0.943], ["Ca", "4e", 0.3758, 0.0934, 0.8509], ["P", "4e", 0.127, 0.5631, 0.2392], ["P", "4e", 0.4063, 0.1124, 0.1996]], "relaxed_in": "r²SCAN+rVV10", "starting_structure": "a calculated one from the Alexandria database"}, "values": {"net_doping_per_cm3": [1e+18, 1e+19, 1e+20, 1e+21], "seebeck_coefficient_microvolt_per_K": {"300 K": [685, 487, 290, 103], "600 K": [747, 548, 350, 153], "900 K": [783, 585, 386, 189]}, "seebeck_coefficient_with_scattering_by_density_of_states_microvolt_per_K": {"300 K": [630, 432, 239, 73], "600 K": [710, 512, 314, 121], "900 K": [749, 553, 354, 157]}, "seebeck_coefficient_by_axis_microvolt_per_K": {"best conducting": {"300 K": [688, 490, 291, 96], "600 K": [762, 563, 365, 165], "900 K": [791, 593, 394, 195]}, "second": {"300 K": [null, null, 308, 127], "600 K": [741, 543, 344, 146], "900 K": [777, 579, 381, 183]}, "third": {"300 K": [null, null, 270, 82], "600 K": [734, 536, 338, 145], "900 K": [778, 581, 383, 188]}}, "conductivity_over_relaxation_time_1e18_per_ohm_m_s": {"300 K": [0.008, 0.08, 0.79, 6.5], "600 K": [0.0055, 0.054, 0.54, 4.6], "900 K": [0.0038, 0.038, 0.38, 3.4]}, "conductivity_over_relaxation_time_by_axis_1e18_per_ohm_m_s": {"best conducting": {"300 K": [0.0088, 0.088, 0.87, 7.2], "600 K": [0.006, 0.06, 0.59, 5.4], "900 K": [0.0044, 0.044, 0.44, 4.0]}, "second": {"300 K": [0.0076, 0.076, 0.75, 7.1], "600 K": [0.0059, 0.059, 0.58, 4.9], "900 K": [0.004, 0.04, 0.4, 3.5]}, "third": {"300 K": [0.0076, 0.076, 0.74, 5.2], "600 K": [0.0045, 0.045, 0.44, 3.5], "900 K": [0.0031, 0.03, 0.3, 2.6]}}, "undoped_seebeck_coefficient_microvolt_per_K": {"900 K": -654}, "undoped_seebeck_coefficient_with_scattering_by_density_of_states_microvolt_per_K": {"900 K": -941}, "undoped_seebeck_coefficient_by_axis_microvolt_per_K": {"best conducting": {"900 K": -876}, "second": {"900 K": -460}, "third": {"900 K": -290}}, "undoped_conductivity_over_relaxation_time_1e18_per_ohm_m_s": {"900 K": 0.00015}, "undoped_conductivity_over_relaxation_time_by_axis_1e18_per_ohm_m_s": {"best conducting": {"900 K": 0.00024}, "second": {"900 K": 0.0001}, "third": {"900 K": 9.3e-05}}, "undoped_carriers_of_each_sign_per_cm3": {"900 K": 7500000000000000.0}, "fermi_level_below_the_valence_band_top_eV": {"300 K": [-0.14, -0.08, -0.02, 0.06], "600 K": [-0.35, -0.23, -0.11, 0.03], "900 K": [-0.57, -0.4, -0.22, -0.02]}, "conductivity_mass_in_electron_masses": {"300 K": [3.5, 3.5, 3.6, 4.3], "600 K": [5.2, 5.2, 5.3, 6.1], "900 K": [7.3, 7.3, 7.4, 8.4]}, "seebeck_mass_in_electron_masses": {"300 K": [4.4, 4.4, 4.4, 3.7], "600 K": [3.6, 3.5, 3.5, 3.1], "900 K": [3.1, 3.1, 3.1, 2.9]}, "highest_power_factor_over_relaxation_time_1e10_W_per_m_K2_s": {"300 K": 9.1, "600 K": 11, "900 K": 12}, "doping_at_that_power_factor_per_cm3": {"300 K": 4e+20, "600 K": 7e+20, "900 K": 9e+20}, "seebeck_coefficient_at_that_power_factor_microvolt_per_K": {"300 K": 178, "600 K": 189, "900 K": 196}, "gap_of_these_bands_eV": 1.8}, "ground_state": {"method": "r²SCAN+rVV10", "program": "dft", "energy_above_hull_meV_per_atom": 0, "magnetic_order": "none"}, "notes_on_the_results": {"notes": ["The bands have a gap of 1.80 eV, against a gap of 1.80 eV without spin–orbit coupling.", "Within 0.3 eV of their top, the valence bands have maxima at Γ (one valley), at a point near k = (0.44, 0, 0.33) (2 valleys, 0.02 eV lower), at a point near k = (0.47, 0, 0.13) (2 valleys, 0.09 eV lower), at the zone-boundary point k = (0.5, 0.5, 0) (one valley, 0.10 eV lower) and further off at other points. Here k is in the reciprocal axes of the conventional cell. Valleys with a barrier of under 15 meV between them count as one. Where two bands cross, the interpolation can make the crossing look like a valley.", "The sums count the calculated bands' states within 1.2 eV of the band edges, with BoltzTraP2's limit on the Fermi function's argument (fd._FD_XMAX) set to 60. For the second set, our script finds the mean squared velocity at each energy in bins of 0.005 meV, on up to eight randomly shifted k-meshes.", "BoltzTraP2 interpolated the bands from 878 k-points that symmetry leaves distinct, and misses further points near the edges by about 1 meV. The crystal's lattice planes lie up to 9.8 Å apart, so each k-point near a band edge was put on a line of 16 across the zone, at right angles to those planes. As a check, the sums were repeated with lines of half as many, and with a Fourier series that is smoother from one line to the next, each time with other random shifts. That changes the given tables of Seebeck coefficients and conductivities by 5% or less, with a coefficient's size taken as at least 86 μV/K and at most 500. Any that it changes by over 5%, or doesn't give, is null, as is an axis's coefficient wherever its conductivity is. So is any mass or power factor that rests on one, or itself changes by over 10%, or whose best doping isn't settled.", "The undoped values hang on the gap, and the coefficient above all on the assumption that electrons and holes have the same relaxation time. At 900 K they hold only for a perfect crystal, since a real one's defects can outnumber so few carriers. At 300 and 600 K so few carriers cross the gap that they aren't given."]}, "run_times": {"this_property": ["r²SCAN single point (20 atoms, 18 k-points): 13 s on 4 vCPUs (AMD EPYC).", "r²SCAN single point (20 atoms, 60 k-points): 13 s on 16 vCPUs (AMD EPYC).", "r²SCAN single point with band energies (20 atoms, 18 k-points, bands at 44 k-points): 14 s on 16 vCPUs (AMD EPYC).", "r²SCAN single point with band energies, 2 runs (20 atoms, 18 k-points): 17 s (bands at 5 k-points) and 23 s (bands at 9 k-points) on 4 vCPUs (AMD EPYC).", "r²SCAN+SOC single point with band energies, 3 runs (20 atoms, 18 k-points): from 20 s (bands at 22 k-points) to 97 s (bands at 75 k-points) on 16 vCPUs, summing to 2.9 min.", "r²SCAN+SOC single point with band energies, 4 runs (20 atoms, 18 k-points): from 3.2 min (bands at 179 k-points) to 10 min (bands at 178 k-points) on 16 vCPUs (Intel Xeon), summing to 26 min.", "BoltzTraP2, band interpolation and Boltzmann transport, 3 runs (20 atoms, 32 bands): from 20 s (441 irreducible k-points) to 22 s (878 irreducible k-points) on 4 vCPUs (AMD EPYC), summing to 64 s.", "BoltzTraP2, band interpolation and search for valleys (20 atoms, 32 bands, 170 irreducible k-points): 2 s on 4 vCPUs (Intel Xeon).", "Together these used 8.0 vCPU-hours."]}}